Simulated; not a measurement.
{"series": "Zn on C's site in 4H-SiC, at each charge, as a scatterer of heat", "what_changes": "the charge", "about": "These values are gathered from the members' own records, and the series may have further members that aren't given here. A pair of members is compared in the methods that have both. The methods disagree on it if two put it in opposite orders, each by more than any stated margin, and it's otherwise too close to tell if one is within that margin. Signs are counted likewise. A percentage is null where the mean size is within the margin. Agreement between methods doesn't show that they're right.", "quantities": [{"quantity": "the thermal resistivity that 1e20 defects per cm³ add at 300 K, in m K/kW", "methods_and_checks": ["Each value is from VASP's force constants in that method, our T-matrix for one defect, and phono3py's Boltzmann equation, with our own sum over the three lowest branches. HSE06 and PBEsol take part of their force constants from r²SCAN, so the three aren't independent. Scattering by free carriers is left out, and for dopants that give them the measured added resistivity is typically four times r²SCAN's. For other impurities r²SCAN's is typically off by a factor of 1.6, either way. Both missed our pass mark of 1.5. Defects nearly always lower the conductivity, so the tally of signs says little here."], "members": [{"member": "a charge of +1", "note": "It's at 2b (0.3333, 0.6667, 0.4381).", "r²SCAN": 3.84, "HSE06": 3.91, "PBEsol": 4.28}, {"member": "a charge of 0", "note": "It's at 2b (0.3333, 0.6667, 0.4381).", "r²SCAN": 6.17, "HSE06": 5.69, "PBEsol": 6.76}, {"member": "a charge of −1", "note": "It's rough in every method, for a reason that its own record gives. It's at 2b (0.3333, 0.6667, 0.4381).", "r²SCAN": 6.72, "HSE06": 8.28, "PBEsol": 7.42}], "agreement": {"all methods": {"on_each_member's_sign": {"agree": 3, "disagree": 0}, "on_each_pair's_order": {"agree": 3, "disagree": 0}}, "HSE06 against r²SCAN": {"on_each_member's_sign": {"agree": 3, "disagree": 0}, "on_each_pair's_order": {"agree": 3, "disagree": 0}, "mean_difference": 0.383, "mean_absolute_difference_as_percent_of_the_mean_size": 12.6, "mean_absolute_difference_in_changes_between_members_as_percent_of_their_mean_size": 70.8}, "PBEsol against r²SCAN": {"on_each_member's_sign": {"agree": 3, "disagree": 0}, "on_each_pair's_order": {"agree": 3, "disagree": 0}, "mean_difference": 0.577, "mean_absolute_difference_as_percent_of_the_mean_size": 10.3, "mean_absolute_difference_in_changes_between_members_as_percent_of_their_mean_size": 9.0}}}, {"quantity": "the fall in the conductivity, as a mean over directions, at 300 K with 1e20 defects per cm³, in per cent", "methods_and_checks": ["Each value is from VASP's force constants in that method, our T-matrix for one defect, and phono3py's Boltzmann equation, with our own sum over the three lowest branches. HSE06 and PBEsol take part of their force constants from r²SCAN, so the three aren't independent. Scattering by free carriers is left out, and for dopants that give them the measured added resistivity is typically four times r²SCAN's. For other impurities r²SCAN's is typically off by a factor of 1.6, either way. Both missed our pass mark of 1.5. Defects nearly always lower the conductivity, so the tally of signs says little here."], "members": [{"member": "a charge of +1", "note": "It's at 2b (0.3333, 0.6667, 0.4381).", "r²SCAN": 61.3, "HSE06": 64.0, "PBEsol": 63.9}, {"member": "a charge of 0", "note": "It's at 2b (0.3333, 0.6667, 0.4381).", "r²SCAN": 71.8, "HSE06": 72.1, "PBEsol": 73.7}, {"member": "a charge of −1", "note": "It's rough in every method, for a reason that its own record gives. It's at 2b (0.3333, 0.6667, 0.4381).", "r²SCAN": 73.5, "HSE06": 79.0, "PBEsol": 75.5}], "agreement": {"margin": 1.0, "all methods": {"on_each_member's_sign": {"agree": 3, "disagree": 0}, "on_each_pair's_order": {"agree": 3, "disagree": 0}}, "HSE06 against r²SCAN": {"on_each_member's_sign": {"agree": 3, "disagree": 0}, "on_each_pair's_order": {"agree": 3, "disagree": 0}, "mean_difference": 2.83, "mean_absolute_difference_as_percent_of_the_mean_size": 4.1, "mean_absolute_difference_in_changes_between_members_as_percent_of_their_mean_size": 42.6}, "PBEsol against r²SCAN": {"on_each_member's_sign": {"agree": 3, "disagree": 0}, "on_each_pair's_order": {"agree": 3, "disagree": 0}, "mean_difference": 2.17, "mean_absolute_difference_as_percent_of_the_mean_size": 3.1, "mean_absolute_difference_in_changes_between_members_as_percent_of_their_mean_size": 5.7}}}, {"quantity": "the guest's mean stiffness against being moved alone, as a change in per cent from that of the atom that it replaces", "methods_and_checks": ["Each value is from VASP's force constants in that method, our T-matrix for one defect, and phono3py's Boltzmann equation, with our own sum over the three lowest branches. HSE06 and PBEsol take part of their force constants from r²SCAN, so the three aren't independent. Scattering by free carriers is left out, and for dopants that give them the measured added resistivity is typically four times r²SCAN's. For other impurities r²SCAN's is typically off by a factor of 1.6, either way. Both missed our pass mark of 1.5."], "members": [{"member": "a charge of +1", "note": "It's at 2b (0.3333, 0.6667, 0.4381).", "r²SCAN": -35.0, "HSE06": -39.0, "PBEsol": -38.0}, {"member": "a charge of 0", "note": "It's at 2b (0.3333, 0.6667, 0.4381).", "r²SCAN": -28.0, "HSE06": -32.0, "PBEsol": -31.0}, {"member": "a charge of −1", "note": "It's rough in every method, for a reason that its own record gives. It's at 2b (0.3333, 0.6667, 0.4381).", "r²SCAN": -14.0, "HSE06": -20.0, "PBEsol": -20.0}], "agreement": {"margin": 2.0, "all methods": {"on_each_member's_sign": {"agree": 3, "disagree": 0}, "on_each_pair's_order": {"agree": 3, "disagree": 0}}, "HSE06 against r²SCAN": {"on_each_member's_sign": {"agree": 3, "disagree": 0}, "on_each_pair's_order": {"agree": 3, "disagree": 0}, "mean_difference": -4.67, "mean_absolute_difference_as_percent_of_the_mean_size": 18.2, "mean_absolute_difference_in_changes_between_members_as_percent_of_their_mean_size": 9.5}, "PBEsol against r²SCAN": {"on_each_member's_sign": {"agree": 3, "disagree": 0}, "on_each_pair's_order": {"agree": 3, "disagree": 0}, "mean_difference": -4.0, "mean_absolute_difference_as_percent_of_the_mean_size": 15.6, "mean_absolute_difference_in_changes_between_members_as_percent_of_their_mean_size": 14.3}}}]}